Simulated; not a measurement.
{"formula": "Y(IO3)3", "space_group": "P2_1/c", "property": "Bader charges", "method": {"name": "r²SCAN, with Bader's analysis of the density", "program": "our DFT code", "known_error": "In our tests on over 100 crystals, our DFT code's and VASP's mean charges of an element differed by 0.01 e in the median, and by about 0.3 e at most, in perchlorates, where our DFT code's match a calculation with all the electrons."}, "notes": ["Sites are numbered by element in the order of the structure's list, and are given only where an element's atoms differ by 0.05 e or more.", "A Bader charge is not an oxidation state: in a salt it's usually smaller, and in an alloy it also counts how the atoms share the space.", "Our own script averages the atoms' charges, and gives any maximum of the density on a bond between two like atoms of a non-metal or metalloid to those atoms.", "The values leave out spin–orbit coupling.", "The remaining notes are on the crystal's structure and ground state.", "The gap in r²SCAN is typically 20 to 30% too narrow, by our tests."], "values": {"mean_charges_e": {"Y": 2.37, "I": 2.71, "O": -1.17}, "charges_of_unlike_sites_e": {"I1": 2.69, "I2": 2.71, "I3": 2.74, "O1": -1.17, "O2": -1.18, "O3": -1.19, "O4": -1.17, "O5": -1.18, "O6": -1.14, "O7": -1.17, "O8": -1.12, "O9": -1.18}, "mean_basin_volumes_Å3": {"Y": 12.2, "I": 17.4, "O": 15.1}}, "structure": {"cell": {"a": 7.081, "b": 8.549, "c": 13.372, "beta": 99.4}, "sites": [["Y", "4e", 0.1702, 0.243, 0.1453], ["I", "4e", 0.164, 0.7048, 0.1106], ["I", "4e", 0.2686, 0.0239, 0.8893], ["I", "4e", 0.3304, 0.5441, 0.8561], ["O", "4e", 0.0209, 0.5272, 0.3889], ["O", "4e", 0.0316, 0.1672, 0.4913], ["O", "4e", 0.1509, 0.696, 0.8232], ["O", "4e", 0.1491, 0.5249, 0.1809], ["O", "4e", 0.2226, 0.211, 0.8237], ["O", "4e", 0.3225, 0.0831, 0.02], ["O", "4e", 0.3382, 0.0311, 0.23], ["O", "4e", 0.3659, 0.6637, 0.0476], ["O", "4e", 0.4672, 0.1711, 0.639]], "relaxed_in": "r²SCAN", "starting_structure": "a calculated one from the Materials Project"}, "ground_state": {"method": "r²SCAN", "program": "our DFT code", "energy_above_hull_meV_per_atom": 0, "magnetic_order": "none"}, "run_times": {"this_property": ["Our DFT code, r²SCAN single point with Bader charges (52 atoms, 60 k-points): 48 s on 16 vCPUs (Intel Xeon)."]}}